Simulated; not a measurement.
{"material": "amorphous Ni₈₈P₁₂", "nominal_atomic_percent": {"Ni": 88, "P": 12}, "how_its_cells_were_made": "The learned potential PET-MAD-S 1.6 cooled 6 melts of about 100 atoms (starting temperature 1500 to 1700 K) at 17 to 19 K/ps, with its pressure corrected to DFT's, to 45% of their starting temperature, and then to 300 K in a few ps. VASP, in r²SCAN at one k-point, with collinear spin from a ferromagnetic start, then relaxed each glass's atoms and volume at 0 K. So fast a quench leaves more disorder than a real glass has, and the composition may really crystallise or unmix.", "cell": "Number 2 of 6. One cell's values scatter about the glass's.", "atoms_in_the_cell": {"Ni": 88, "P": 12}, "structure": {"method": "A learned potential's quench, relaxed in r²SCAN by VASP.", "cubic_cell_side_angstrom": 10.238, "positions_angstrom": {"Ni": [[6.38, 9.56, 7.36], [1.97, 9.86, 8.6], [2.74, 6.29, 3.86], [4.44, 0.44, 2.64], [6.43, 6.85, 0.43], [3.47, 9.18, 6.45], [1.04, 10.01, 0.56], [0.19, 0.2, 6.99], [5.42, 4.63, 0.62], [5.26, 2.73, 2.46], [4.13, 5.52, 5.71], [9.9, 4.55, 6.28], [8.53, 6.2, 1.54], [1.56, 7.65, 9.61], [1.46, 2.29, 3.8], [1.16, 8.23, 3.32], [9.67, 3.57, 3.23], [2.66, 3.47, 5.82], [1.06, 8.23, 7.11], [2.66, 1.21, 6.97], [3.3, 7.09, 7.74], [6.97, 2.64, 0.78], [8.56, 5.41, 4.17], [3.49, 0.27, 0.54], [1.47, 3.22, 7.82], [9.31, 2.31, 7.04], [5.08, 3.19, 5.59], [10.17, 6.87, 5.23], [7.66, 4.89, 9.85], [9.85, 6.54, 8.0], [9.89, 9.0, 9.11], [0.47, 1.83, 1.58], [5.55, 9.62, 5.14], [1.62, 10.16, 5.0], [4.26, 2.84, 7.97], [1.1, 4.6, 4.41], [4.4, 0.25, 8.49], [2.05, 6.43, 1.47], [3.63, 1.36, 4.59], [9.24, 3.55, 0.89], [9.67, 1.29, 4.55], [6.6, 1.95, 7.27], [2.07, 0.24, 2.69], [9.72, 4.18, 8.69], [8.99, 7.78, 3.3], [0.13, 1.42, 9.19], [9.89, 9.99, 2.58], [4.77, 2.2, 0.08], [7.32, 4.38, 2.25], [6.56, 0.57, 1.76], [5.32, 7.92, 8.74], [3.1, 4.05, 10.08], [2.96, 2.23, 1.76], [5.4, 7.49, 6.47], [5.87, 8.83, 2.94], [6.5, 5.38, 5.5], [0.23, 5.99, 2.81], [7.58, 4.26, 7.4], [7.92, 0.43, 5.9], [0.15, 5.66, 0.24], [8.35, 1.8, 2.6], [7.45, 8.79, 9.4], [7.78, 8.72, 1.51], [8.16, 2.5, 9.11], [1.67, 5.48, 8.74], [7.3, 6.71, 8.1], [5.35, 9.03, 0.63], [7.39, 7.84, 5.11], [9.7, 9.19, 5.01], [1.78, 5.87, 6.31], [7.81, 9.9, 3.7], [3.86, 6.44, 10.05], [8.14, 3.07, 5.19], [4.48, 7.03, 2.1], [10.19, 7.96, 1.16], [2.8, 8.56, 1.5], [8.67, 8.54, 7.05], [5.13, 5.14, 3.41], [2.46, 1.81, 9.48], [8.39, 0.38, 8.22], [3.57, 8.72, 3.9], [6.33, 1.46, 4.24], [6.84, 6.72, 2.98], [6.47, 0.69, 9.61], [8.73, 0.53, 0.49], [3.28, 3.76, 3.6], [1.43, 4.11, 1.87], [5.26, 5.33, 8.22]], "P": [[6.14, 3.44, 8.99], [8.72, 7.07, 9.8], [0.96, 2.06, 5.94], [3.59, 4.97, 1.78], [2.08, 7.86, 5.3], [6.51, 3.63, 4.05], [3.49, 8.63, 9.56], [3.27, 4.74, 7.55], [5.15, 7.18, 4.34], [4.84, 1.03, 6.41], [0.97, 3.37, 10.07], [8.39, 6.17, 6.32]]}}, "density": {"method": "The volume that VASP's r²SCAN gave after the learned potential's quench.", "known_error": "Against 31 measured amorphous metals it was 3% high on average, and its root-mean-square error in a change was 9%.", "g_per_cm3": 8.57}}